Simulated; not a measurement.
{"formula": "C9H8N2S5", "space_group": "P-1", "property": "electric field gradients and quadrupole couplings", "method": {"name": "r²SCAN+rVV10", "program": "dft", "known_error": "In our tests on 74 crystals, 83 quadrupole couplings of various elements lay typically 10% from the measured ones, and within 25% four times in five, though small ones can be far off."}, "notes": ["The gradients are for atoms at rest. Vzz is the tensor's principal value of largest size. A coupling is the size of eQVzz/h, for the isotope's tabulated quadrupole moment Q (Stone, IAEA, INDC(NDS)-0833, 2021). A site's number counts its element's sites in the structure's order.", "Our tests had no ²H, and no ¹⁴N in a molecule. Where water or a CH₃, NH₃ or NH₄ group turns, a measured coupling is an average, and can be far smaller.", "The remaining notes are on the crystal's structure and ground state.", "In a crystal of molecules, the gap in r²SCAN+rVV10 was typically 35 to 45% narrower than by G₀W₀ in our tests."], "caution": "Some of these results are doubtful; see the notes after them.", "values": {"sites": {"C1": {"Vzz_1e21_V_per_m2": 2.14, "asymmetry": 0.62}, "C2": {"Vzz_1e21_V_per_m2": 2.64, "asymmetry": 0.61}, "C3": {"Vzz_1e21_V_per_m2": -4.04, "asymmetry": 0.01}, "C4": {"Vzz_1e21_V_per_m2": 2.63, "asymmetry": 0.65}, "C5": {"Vzz_1e21_V_per_m2": -4.01, "asymmetry": 0.04}, "C6": {"Vzz_1e21_V_per_m2": -2.27, "asymmetry": 0.47}, "C7": {"Vzz_1e21_V_per_m2": -2.5, "asymmetry": 0.78}, "C8": {"Vzz_1e21_V_per_m2": 2.15, "asymmetry": 0.6}, "C9": {"Vzz_1e21_V_per_m2": 1.16, "asymmetry": 0.27}, "H1": {"Vzz_1e21_V_per_m2": 2.63, "asymmetry": 0.05, "isotope": "2H", "quadrupole_coupling_size_MHz": 0.182, "highest_NQR_line_MHz": 0.139}, "H2": {"Vzz_1e21_V_per_m2": 2.69, "asymmetry": 0.04, "isotope": "2H", "quadrupole_coupling_size_MHz": 0.186, "highest_NQR_line_MHz": 0.141}, "H3": {"Vzz_1e21_V_per_m2": 2.7, "asymmetry": 0.02, "isotope": "2H", "quadrupole_coupling_size_MHz": 0.187, "highest_NQR_line_MHz": 0.141}, "H4": {"Vzz_1e21_V_per_m2": 2.66, "asymmetry": 0.06, "isotope": "2H", "quadrupole_coupling_size_MHz": 0.184, "highest_NQR_line_MHz": 0.141}, "H5": {"Vzz_1e21_V_per_m2": 2.65, "asymmetry": 0.06, "isotope": "2H", "quadrupole_coupling_size_MHz": 0.183, "highest_NQR_line_MHz": 0.14}, "H6": {"Vzz_1e21_V_per_m2": 2.72, "asymmetry": 0.04, "isotope": "2H", "quadrupole_coupling_size_MHz": 0.188, "highest_NQR_line_MHz": 0.143}, "H7": {"Vzz_1e21_V_per_m2": 2.6, "asymmetry": 0.04, "isotope": "2H", "quadrupole_coupling_size_MHz": 0.179, "highest_NQR_line_MHz": 0.136}, "H8": {"Vzz_1e21_V_per_m2": 2.63, "asymmetry": 0.05, "isotope": "2H", "quadrupole_coupling_size_MHz": 0.181, "highest_NQR_line_MHz": 0.138}, "N1": {"Vzz_1e21_V_per_m2": -7.91, "asymmetry": 0.09, "Vzz_axis": "towards a neighbouring C", "isotope": "14N", "quadrupole_coupling_size_MHz": 3.91, "highest_NQR_line_MHz": 3.02}, "N2": {"Vzz_1e21_V_per_m2": -7.99, "asymmetry": 0.05, "Vzz_axis": "towards a neighbouring C", "isotope": "14N", "quadrupole_coupling_size_MHz": 3.95, "highest_NQR_line_MHz": 3.01}, "S1": {"Vzz_1e21_V_per_m2": -21.1, "asymmetry": 0.87, "isotope": "33S", "quadrupole_coupling_size_MHz": 35.4, "highest_NQR_line_MHz": 19.8}, "S2": {"Vzz_1e21_V_per_m2": 18.7, "asymmetry": 0.81, "isotope": "33S", "quadrupole_coupling_size_MHz": 31.3, "highest_NQR_line_MHz": 17.3}, "S3": {"Vzz_1e21_V_per_m2": 23.8, "asymmetry": 0.83, "isotope": "33S", "quadrupole_coupling_size_MHz": 40.0, "highest_NQR_line_MHz": 22.2}, "S4": {"Vzz_1e21_V_per_m2": -26.7, "asymmetry": 0.63, "isotope": "33S", "quadrupole_coupling_size_MHz": 44.8, "highest_NQR_line_MHz": 23.9}, "S5": {"Vzz_1e21_V_per_m2": -20.2, "asymmetry": 0.91, "isotope": "33S", "quadrupole_coupling_size_MHz": 33.8, "highest_NQR_line_MHz": 19.1}}}, "structure": {"cell": {"a": 7.959, "b": 8.876, "c": 9.328, "alpha": 91.25, "beta": 112, "gamma": 92.17}, "sites": [["C", "2i", 0.0257, 0.4128, 0.2665], ["C", "2i", 0.0457, 0.244, 0.2457], ["C", "2i", 0.1235, 0.558, 0.6853], ["C", "2i", 0.244, 0.1727, 0.8303], ["C", "2i", 0.3344, 0.383, 0.0239], ["C", "2i", 0.3402, 0.1749, 0.5063], ["C", "2i", 0.3708, 0.862, 0.2913], ["C", "2i", 0.3999, 0.2579, 0.9605], ["C", "2i", 0.4375, 0.1158, 0.6488], ["H", "2i", 0.0012, 0.4664, 0.1564], ["H", "2i", 0.0832, 0.8107, 0.8299], ["H", "2i", 0.1429, 0.225, 0.191], ["H", "2i", 0.1498, 0.4663, 0.3517], ["H", "2i", 0.1447, 0.1229, 0.8727], ["H", "2i", 0.1738, 0.2468, 0.7371], ["H", "2i", 0.4656, 0.1813, 0.0533], ["H", "2i", 0.5023, 0.3026, 0.9185], ["N", "2i", 0.2436, 0.5358, 0.648], ["N", "2i", 0.2776, 0.4813, 0.0725], ["S", "2i", 0.1081, 0.1419, 0.4229], ["S", "2i", 0.2161, 0.92, 0.128], ["S", "2i", 0.2904, 0.7604, 0.4104], ["S", "2i", 0.325, 0.0161, 0.7499], ["S", "2i", 0.4597, 0.2774, 0.4182]], "relaxed_in": "r²SCAN+rVV10", "starting_structure": "a measured one from the Crystallography Open Database"}, "ground_state": {"method": "r²SCAN+rVV10", "program": "dft", "energy_above_hull_meV_per_atom": 276, "magnetic_order": "none"}, "notes_on_the_results": {"notes": ["By Löwdin's projections, N1's p orbital along the axis of Vzz holds 1.50 electrons, and the two across it 1.13 each on average; N2's p orbital along the axis of Vzz holds 1.50 electrons, and the two across it 1.12 each on average. These counts move charge from anions to cations, so they compare only between sites with like neighbours, and to about 0.03 electron. In our tests such counts followed large changes of a gradient, but not always those of about 10%.", "Where the asymmetry is near 1, Vzz's sign and axis say little."]}, "run_times": {"this_property": ["r²SCAN+rVV10 single point with electric field gradients (48 atoms, 72 k-points): 31 s on 16 vCPUs (Intel Xeon).", "r²SCAN+rVV10 single point (48 atoms, 72 k-points): 44 s on 16 vCPUs (Intel Xeon).", "Together these used 20 vCPU-minutes."]}}